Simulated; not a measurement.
{"formula": "LaAsO3", "space_group": "P2_1/m", "property": "large polarons", "method": {"name": "r²SCAN, by Fröhlich's model and Feynman's solution of it, from the band masses, the Born charges and the vibrations at Γ", "program": "dft", "known_error": "In our tests on six simple semiconductors and halides, the electrons' coupling lay within 20% of the value that follows from measurements in five (listed by Devreese, arXiv:cond-mat/0004497) and was half of it in CuCl (whose measured phonon we took from memory), and holes, edges of d or f bands and compounds of Pb, Bi or Po weren't tested."}, "notes": ["Spin–orbit coupling is left out. Where an edge is made of the levels of As, other than s levels, it can change that carrier's mass severalfold, and the other values change with the mass.", "Masses are in electron masses, at the polar phonons' energy from each band edge, and α is the Fröhlich coupling. The model leaves out short-range forces, which can trap a carrier whatever its α.", "Here k is in the reciprocal vectors of the cell that is given.", "The remaining notes are on the crystal's structure and ground state.", "The gap in r²SCAN is typically 20 to 30% too narrow, by our tests."], "structure": {"cell": {"a": 4.444, "b": 5.321, "c": 6.231, "beta": 105.59}, "sites": [["La", "2e", 0.1629, 0.25, 0.2966], ["As", "2e", 0.4223, 0.25, 0.8532], ["O", "2e", 0.8272, 0.25, 0.8797], ["O", "4f", 0.3071, 0.0031, 0.6581]], "relaxed_in": "r²SCAN", "starting_structure": "a calculated one from the Materials Project"}, "values": {"electron_frohlich_coupling": 3.17, "electron_polaron_binding_meV": 155, "electron_polaron_mass_m_e": 2.4, "hole_frohlich_coupling": 4.21, "hole_polaron_binding_meV": 203, "hole_polaron_mass_m_e": null, "mean_longitudinal_polar_phonon_meV": 47}, "ground_state": {"method": "r²SCAN", "program": "dft", "energy_above_hull_meV_per_atom": 0, "magnetic_order": "none"}, "notes_on_the_results": {"notes": ["ε∞ is 4.56 and ε₀ is 22.7, and 1/ε∞ − 1/ε₀, as a mean over directions, is 0.173. The longitudinal polar modes that screen most lie between 21 and 92 meV. One mean stands for them only roughly.", "Electrons, at a point near k = (0.5, 0.23, −0.5): the conductivity mass is 1.2, and α uses ⟨√m⟩² = 1.1. Summed over the polar modes, α is 3.17, and with a mean phonon of 47 meV the length √(ħ/2mω) is 8.8 Å. The polaron is bound by 155 meV, and its mass is 2.4.", "Holes, at the zone-boundary point k = (0.5, 0, −0.5): the conductivity mass is 1.3, and α uses ⟨√m⟩² = 1.7. Summed over the polar modes, α is 4.21, and with a mean phonon of 45 meV the length √(ħ/2mω) is 7.0 Å. The polaron is bound by 203 meV, and its mass is 6.0. With the band's anisotropy, the coupling adds to the polaron's mass, to first order, as α = 5.88 would in a round band. By direction and band, the masses run from about 0.60 to 16 or more, so one mass stands for them only roughly. The polaron's mass counts as no value, since at so strong a coupling it rises steeply with any error in α, and the carrier may trap itself. Another valley at a point near k = (0.5, 0.13, 0), 0.14 eV further from the gap, is left out.", "Each band within 0.12 eV of an edge is calculated out to 0.4 Å⁻¹ from it, and interpolated smoothly between the calculated directions. The conductivity mass is from the carriers' mean squared speed in those bands, by Boltzmann's weights. Their kT is set to two fifths of the phonons' energy, so that a parabolic band's current would be carried at that energy.", "For the coupling and the range of masses, a band is taken as a parabola in each direction, which understates α and the polaron's mass where it flattens further out. Where it doesn't reach the phonons' energy, the parabola is fitted where it comes nearest to that, and is rough. In the coupling, a split-off band counts by its Boltzmann factor at 300 K, or is left out if it's over 0.04 eV away and flat in some direction. A polaron's mass is the conductivity mass times the factor that Feynman's whole solution gives for the ellipsoid that best fits its band."]}, "run_times": {"this_property": ["r²SCAN DFPT Γ-point phonons, permittivity and Born charges with their ground state (10 atoms, 60 k-points, 60-point k-mesh for the density and further k-points of its own for the field's response): 20 s on 16 vCPUs (AMD EPYC).", "r²SCAN DFPT Γ-point phonons with their ground state (10 atoms, 240 k-points): 24 s on 16 vCPUs (AMD EPYC).", "r²SCAN single point with band energies (10 atoms, 60 k-points, bands at 196 k-points): 7 s on 16 vCPUs (AMD EPYC).", "r²SCAN single point with band energies, 4 runs (10 atoms, 60 k-points): from 8 s (bands at 9 k-points) to 17 s (bands at 105 k-points) on 4 vCPUs (AMD EPYC), summing to 43 s.", "Together these used 16 vCPU-minutes."]}}